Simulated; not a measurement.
{"formula": "Hf3As2", "space_group": "Pnma", "property": "Bader charges", "method": {"name": "r²SCAN, with Bader's analysis of the density", "program": "our DFT code", "known_error": "In our tests on over 100 crystals, our DFT code's and VASP's mean charges of an element differed by 0.01 e in the median, and by about 0.3 e at most, in perchlorates, where our DFT code's match a calculation with all the electrons."}, "notes": ["Sites are numbered by element in the order of the structure's list, and are given only where an element's atoms differ by 0.05 e or more.", "A Bader charge is not an oxidation state: in a salt it's usually smaller, and in an alloy it also counts how the atoms share the space.", "Our own script averages the atoms' charges, and gives any maximum of the density on a bond between two like atoms of a non-metal or metalloid to those atoms.", "Electrons between the atoms, as in an electride, count as an atom's unless the density has a maximum there.", "The values leave out spin–orbit coupling."], "structure": {"cell": {"a": 10.502, "b": 3.669, "c": 10.051}, "sites": [["Hf", "4c", 0.0438, 0.25, 0.1257], ["Hf", "4c", 0.2133, 0.25, 0.7958], ["Hf", "4c", 0.3725, 0.25, 0.0694], ["As", "4c", 0.3061, 0.25, 0.5012], ["As", "4c", 0.4687, 0.25, 0.8237]], "relaxed_in": "r²SCAN", "starting_structure": "a calculated one from the Materials Project"}, "values": {"mean_charges_e": {"Hf": 1.21, "As": -1.81}, "charges_of_unlike_sites_e": {"Hf1": 1.32, "Hf2": 1.16, "Hf3": 1.14}, "mean_basin_volumes_Å3": {"Hf": 16.3, "As": 24.0}}, "ground_state": {"method": "r²SCAN", "program": "our DFT code", "energy_above_hull_meV_per_atom": 0, "magnetic_order": "none"}, "run_times": {"this_property": ["Our DFT code, r²SCAN single point with Bader charges (20 atoms, 240 k-points): 51 s on 16 vCPUs (AMD EPYC)."]}}